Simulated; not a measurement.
{"formula": "Rb2KBP2", "space_group": "C2/c", "property": "effective masses", "method": {"name": "r²SCAN+rVV10 without spin–orbit coupling or phonons, as the bare bands' conductivity masses, averaged over each edge's carriers at 300 K", "program": "The DFT code and BoltzTraP2 26.3.1", "known_error": "In our tests against HSE06 with spin–orbit coupling, r²SCAN's mean masses were 8% off for the electrons of 12 semiconductors and 13% off for the holes of nine, which were mostly too light."}, "notes": ["A carrier's mass is the harmonic mean over directions.", "The distance to the next band is the least at one k-point, among the states within 0.1 eV of the edge.", "Coordinates of k are in the reciprocal axes of the conventional cell.", "The remaining notes are on the crystal's structure and ground state.", "The gap in r²SCAN+rVV10 is typically 20 to 30% too narrow, by our tests."], "structure": {"cell": {"a": 9.28, "b": 9.192, "c": 9.252, "beta": 111.08}, "sites": [["Rb", "8f", 0.2036, 0.0507, 0.4836], ["K", "4e", 0, 0.6512, 0.25], ["B", "4e", 0, 0.2875, 0.25], ["P", "8f", 0.1241, 0.2835, 0.1426]], "relaxed_in": "r²SCAN+rVV10", "starting_structure": "a calculated one, made by putting other elements into a structure from the Materials Project or the Crystallography Open Database and relaxing it with the learned potential PET-OMat"}, "values": {"electron_mass_mₑ": 0.64, "electron_masses_by_direction_mₑ": {"at 5° from [10−1]": 0.36, "at 5° from [101]": 0.77, "along b": 1.6}, "electron_density_of_states_mass_mₑ": 1.2, "effective_density_of_conduction_states_at_300_K_per_cm3": 3.3e+19, "conduction_bottom_at": "near k = (0.62, 0, −0.4)", "distance_to_the_next_conduction_band_eV": 0.47, "hole_mass_mₑ": 2.4, "hole_masses_by_direction_mₑ": {"along [101]": 1.7, "along [10−1]": 2.7, "along b": 3.2}, "hole_density_of_states_mass_mₑ": 2.9, "effective_density_of_valence_states_at_300_K_per_cm3": 1.2e+20, "valence_top_at": "zone-boundary point k = (0, 1, 0)", "distance_to_the_next_valence_band_eV": 0.01}, "ground_state": {"method": "r²SCAN+rVV10", "program": "dft", "energy_above_hull_meV_per_atom": 9, "magnetic_order": "none"}, "run_times": {"this_property": ["r²SCAN+rVV10 single point with band energies, 6 runs (12 atoms, 30 k-points): from 8 s (bands at 44 k-points) to 26 s (bands at 320 k-points) on 16 vCPUs, summing to 99 s.", "BoltzTraP2, band interpolation and Boltzmann transport (12 atoms, 6 bands, 792 irreducible k-points): 32 s on 4 vCPUs (AMD EPYC).", "Together these used 29 vCPU-minutes."]}}